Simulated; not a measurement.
{"title": "On bare monoclinic ZrO₂(-111), one Zr atom takes 1 CH₃COO", "sort": "removal by an acid", "process": "A model of a step in thermal atomic layer etching. Materials and reagents are varied systematically, so this pair needn't be a known or workable etch.", "surface": "bare monoclinic ZrO₂(-111). The reacting atom is one of the top Zr atoms, chosen for its low coordination. It starts with 6 O as neighbours.", "notation": "Each energy is that of its equation's right side less the left, so it's negative where energy is released. What isn't in square brackets is a gas.", "series": [{"series": "On oxides, a metal atom takes 1 CH₃COO", "what_changes": "the surface", "here": "bare monoclinic ZrO₂(-111)"}, {"series": "On bare monoclinic ZrO₂(-111), one Zr atom takes 1 of an anionic ligand", "what_changes": "the ligand", "here": "CH₃COO"}, {"series": "On bare monoclinic ZrO₂(-111), one Zr atom takes one CH₃COO after another", "what_changes": "their number", "here": 1}], "method": {"slab": "The slab was cut from the bulk crystal, with 3 trilayers, of which the lowest is held. Its back is bare and relaxed. For this record DFT relaxed all but the 36 held atoms of the slab's 108 (Zr₃₆O₇₂), in a periodic cell of 11.97 by 12.18 Å at 114° (1.33 nm²) that is 27.5 Å high.", "dft": "Plane-wave PAW DFT in our DFT code, with a cutoff of 570 eV (around which the plane waves fade out), the Γ point alone, Gaussian smearing of 0.02 eV and a dipole correction. Each gas is one molecule in a box, at the same cutoff. Structures were converged on r²SCAN+rVV10's own forces, to 0.03 eV/Å unless a doubt says otherwise, by our optimiser, in which a learned potential only chooses the next point. Each energy is then a single point with a search for lower electronic states, magnetic ones included. The values in HSE06-D3(BJ), rev-vdW-DF2, RPBE and ωB97M-V are such single points on r²SCAN+rVV10's structures, and not those methods' own minima or saddles. RPBE has no dispersion term, so can put a state that dispersion binds, as it does a large adsorbed molecule, far too high.", "search": "Each changed surface was searched with the potential PET-MAD-S 1.6, learned from r²SCAN without spin, with D3(BJ) added, in 432 relaxations from random starts, short hot dynamics, ligands placed anew, hops of anions and hops of protons. Only forms in which every ligand is whole and bonded to the reacting atom, and no other metal atom has moved by over 1.6 Å, were counted. Those counts include a deeper search, from new starts and with more moves of anions, for the surface with 1 CH₃COO on its Zr atom and 1 H on its O atoms. Molecules' shapes and spins were searched with the learned potential OrbMol-v2. DFT relaxed the lowest one or few of each, and its own lowest is given. A lower form may exist."}, "known_errors": ["This sort missed our check against whether acetylacetone etches oxide powders continuously, a little or not at all, which tests only an order. Over 9 cases, the energy of an atom's whole removal from one flat face in r²SCAN+rVV10 put 7 of 20 like pairs (35%) in the measured order, where the mark was 75% and chance gives 50%. So these energies alone don't tell which oxides an acid etches. No other acid was tested. Split afterwards, 4 of 6 pairs of one valence were right, but only 3 of the other 14. The likely reason is that these energies lack the entropy of the gas that is used up, and so favour a metal that takes more ligands.", "A search with twice the effort and another seed led DFT to a form of one of the changed surfaces over 0.1 eV lower in 11 of 46 repeated cases (by up to 1.33 eV). Those repeats were made without any deeper search. On halides, slabs with 1.5 to 2.1 times the atoms changed 12 cases' energies by 0.076 eV on average (2.1% of their mean size), and by at most 0.22. VASP, on the same structures and where it found the same total moments, changed 26 cases' energies by 0.035 eV on average (1.3% of their mean size), and by at most 0.18. A finer k-mesh changed 24 cases' energies by 0.007 eV on average (0.2% of their mean size), and by at most 0.08.", "With two or more ligands on the atom, one search alone can miss a far lower form. ", "Molecules and crystals passed our check of the changes between like cases, against measured or tabulated enthalpies, which include the vibrations that these energies lack. r²SCAN+rVV10's mean errors, with their shares of the enthalpies' mean size, were 0.17 eV (5%) for 19 sublimations of halides, 0.10 eV (9%) for 13 gaseous dimers and adducts, 0.31 eV (33%) for 9 gas reactions that each exchange two to four F for Cl (half of it from InF₃ alone) and 0.33 eV (35%) for 4 reactions that form gaseous acetylacetonates. In the first two groups its values mostly lie above the enthalpies. On r²SCAN+rVV10's structures the four shares were 4, 8, 50 and 52% in HSE06-D3(BJ); 11, 10, 39 and 46% in rev-vdW-DF2; 43, 42, 41 and 53% in RPBE; 4, 5, 35 and 24% in ωB97M-V.", "Energies are electronic ones, extrapolated to no smearing, with no zero-point, thermal or entropy terms and no spin–orbit coupling. They hold for this slab and coverage, and the slab's size wasn't varied for this case.", "These are differences between minima. No barrier was calculated, nor any decomposition of the ligands, and each gas is the one written molecule, though some would condense or form larger ones."], "values": [{"quantity": "energy to take up the last ligand from its acid", "definition": "[the starting surface] + CH₃COOH → [the surface with 1 CH₃COO on its Zr atom and 1 H on its O atoms]", "eV": {"r²SCAN+rVV10": -2.8, "HSE06-D3(BJ)": -2.75, "rev-vdW-DF2": -2.45, "RPBE": -1.44, "ωB97M-V": -2.92}, "agreement": "The 4 methods with dispersion agree on the sign, and span 0.47 eV, or 17% of r²SCAN+rVV10's value. RPBE, without dispersion, has the same sign as r²SCAN+rVV10."}], "states": {"about": "All of these are r²SCAN+rVV10's, unless a key names another method. An atom's number is its place in the cell, and a bonded neighbour is any atom within about 1.3 times the sum of the covalent radii. A slab's gap and edges are those of the whole thin slab at its k-points, surface states and underside included, so they aren't the material's own. The dipole is the whole cell's, and is positive where its positive end is on top. Numbers differ from state to state. Positions are those of the reacting atom, its ligands and their bonded neighbours, or of the atoms around a vacancy, with the vacuum along +z.", "each": [{"state": "the starting surface", "formula": "Zr₃₆O₇₂", "bonded_neighbours_Å": {"Zr99": "O106 1.98, O75 2.00, O96 2.13, O78 2.26, O105 2.27, O102 2.28"}, "bonds_that_tie_it_to_the_surface_Å": {"Zr99": [1.98, 2.0, 2.13, 2.26, 2.27, 2.28]}, "bader_charges_e": {"Zr99": 2.65}, "gap_eV": {"r²SCAN+rVV10": 4.17, "HSE06-D3(BJ)": 5.26}, "band_edges_from_the_vacuum_eV": {"r²SCAN+rVV10": {"highest_filled": -6.88, "lowest_empty": -2.71}, "HSE06-D3(BJ)": {"highest_filled": -7.57, "lowest_empty": -2.31}}, "dipole_e_Å": 0.0, "positions_Å": "O75 -0.26 2.79 12.31; O78 -3.07 3.64 12.66; O96 0.11 5.24 13.88; Zr99 -1.19 3.55 13.91; O102 -2.42 1.66 14.27; O105 -2.34 5.45 14.36; O106 0.34 2.67 14.81"}, {"state": "the surface with 1 CH₃COO on its Zr atom and 1 H on its O atoms", "formula": "Zr₃₆C₂H₄O₇₄", "other_starts_relaxed_by_dft_lie_higher_by_eV": [0.21, 0.24], "bonded_neighbours_Å": {"Zr99": "O75 2.09, O96 2.11, O78 2.15, O106 2.20, O105 2.21, O112 2.22, O102 2.27", "H116": "O106 0.96"}, "bonds_that_tie_it_to_the_surface_Å": {"Zr99": [2.09, 2.11, 2.15, 2.2, 2.21, 2.27]}, "ligands'_bonds_to_metal_atoms_Å": ["CH₃COO: O109–Zr89 2.19, O112–Zr99 2.22"], "rise_from_its_starting_place_Å": 0.05, "bader_charges_e": {"Zr99": 2.72, "O109": -1.3, "O112": -1.27, "sum over the ligands": -0.73}, "gap_eV": {"r²SCAN+rVV10": 4.16, "HSE06-D3(BJ)": 5.24}, "band_edges_from_the_vacuum_eV": {"r²SCAN+rVV10": {"highest_filled": -6.31, "lowest_empty": -2.16}, "HSE06-D3(BJ)": {"highest_filled": -7.0, "lowest_empty": -1.76}}, "dipole_e_Å": 0.42, "positions_Å": "O75 -0.22 2.74 12.38; O78 -3.02 3.64 12.70; Zr89 -4.26 2.09 13.49; O96 0.10 5.21 13.87; Zr99 -1.28 3.61 13.96; O102 -2.24 1.56 14.12; O105 -2.34 5.52 14.30; O106 0.49 2.71 14.89; O109 -4.05 3.05 15.45; C110 -3.16 3.24 16.34; C111 -3.60 3.26 17.76; O112 -1.95 3.44 16.07; H113 -2.76 3.30 18.44; H114 -4.23 2.39 17.96; H115 -4.23 4.15 17.91; H116 0.36 2.24 15.72"}, {"state": "CH₃COOH", "formula": "C₂H₄O₂", "bonded_neighbours_Å": {"H1": "O2 0.97"}, "bader_charges_e": {"H1": 0.59, "O5": -1.23}}]}, "run_times": ["r²SCAN+rVV10 relaxation in our DFT code, with the learned potential PET-MAD choosing the steps, 4 runs (108 to 116 atoms): 32 to 147 s each on 16 vCPUs (AMD EPYC, Intel Xeon).", "r²SCAN+rVV10 single point in our DFT code, with a search for lower electronic states, 4 runs (108 to 116 atoms): 66 to 179 s each on 16 vCPUs (AMD EPYC, Intel Xeon).", "search for low forms with the learned potential PET-MAD and D3(BJ), 3 runs (111 to 116 atoms): 1,787 to 2,741 s each on 16 vCPUs (AMD EPYC, Intel Xeon).", "search for low forms with the learned potential PET-MAD and D3(BJ), 2 runs (108 to 111 atoms): 1,792 to 2,085 s each on 32 vCPUs (AMD EPYC, Intel Xeon).", "rev-vdW-DF2 single point in our DFT code, with a search for lower electronic states, 2 runs (108 to 116 atoms): 32 to 49 s each on 16 vCPUs (AMD EPYC).", "RPBE single point in our DFT code, with a search for lower electronic states, 2 runs (108 to 116 atoms): 24 to 52 s each on 16 vCPUs (AMD EPYC).", "HSE06-D3(BJ) single point in our DFT code, with a search for lower electronic states (108 atoms): 20 s on one H200.", "ωB97M-V single point in our DFT code, with a search for lower electronic states (108 atoms): 36 s on one H200.", "HSE06-D3(BJ) single point in our DFT code, with a search for lower electronic states (116 atoms): 1,258 s on 16 vCPUs (Intel Xeon).", "ωB97M-V single point in our DFT code, with a search for lower electronic states (116 atoms): 2,731 s on 16 vCPUs (Intel Xeon).", "search for a molecule's low forms with the learned potential OrbMol-v2 (8 atoms): 14 s on 8 vCPUs (Intel Xeon).", "r²SCAN+rVV10 relaxation of a molecule in our DFT code, with the learned potential OrbMol-v2 choosing the steps (8 atoms): 18 s on 16 vCPUs (AMD EPYC).", "r²SCAN+rVV10 single point of a molecule in our DFT code, with a search for lower electronic states (8 atoms): 40 s on 8 vCPUs (AMD EPYC).", "rev-vdW-DF2 single point of a molecule in our DFT code, with a search for lower electronic states (8 atoms): 25 s on 8 vCPUs (AMD EPYC).", "RPBE single point of a molecule in our DFT code, with a search for lower electronic states (8 atoms): 12 s on 8 vCPUs (AMD EPYC).", "HSE06-D3(BJ) single point of a molecule in our DFT code, with a search for lower electronic states (8 atoms): 28 s on 8 vCPUs (AMD EPYC).", "ωB97M-V single point of a molecule in our DFT code, with a search for lower electronic states (8 atoms): 117 s on 8 vCPUs (AMD EPYC)."]}